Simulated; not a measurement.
{"formula": "Mn3Nb6O11", "space_group": "P-3m1", "property": "lattice thermal conductivity", "of": {"temperature_K": 600}, "method": {"name": "the phonons' Boltzmann equation with three-phonon, four-phonon and isotope scattering but none by spins, and wave-like tunnelling between branches, on forces from r²SCAN+U", "program": "The DFT code, phono3py 4.13 and FourPhonon 1.3, with our own scripts for the force constants", "known_error": "In our test of r²SCAN near 300 K on 44 crystals that are bonded in three dimensions, it lay typically 13% above single crystals' measured values and 50% above polycrystals', and one in ten was off by a factor of 2. None of those was a metal or a magnet, or held hydrogen."}, "notes": ["The crystal is taken as perfectly ordered, and any mixing of its elements on one kind of site, as in a solid solution, would usually lower the conductivity, and greatly if their masses differ widely.", "The conductivity is a mean over directions, for the perfect lattice as it is at 0 K, whether or not that survives to this temperature.", "The force constants were fitted to the forces in 36 randomly displaced supercells, with Born charges found by perturbation theory with PBEsol+U, on the crystal as relaxed in that, with a U of 3.9 eV on Mn.", "The forces are those of the antiferromagnetic state that was calculated, at 0 K. Heat that the spins carry is left out, and so is their scattering of phonons. That scattering would lower the lattice's part, above all where the spins are disordered. In our test at 300 K, MnF₂, MnO and MnTe, and NiO and Fe₂O₃ with a U, came out at 0.7 to 1.4 times their measured conductivities, but Cr₂O₃ at 3.4 times.", "The strongest bonds set the cubic forces' share, which says little of a loosely held atom.", "The carriers' medians are weighted by the heat that each mode carries, and that of the free path needn't be the product of the other two. These medians follow whichever modes still carry the heat, so more scattering can raise them.", "Branches are counted from the lowest at each wavevector.", "The phonons' mesh has 343 wavevectors, and a listed mode's share of the heat is that of all its equivalent wavevectors together. The modes nearest Γ also stand for the longer waves that the mesh misses, so their shares, and those of the lowest frequencies, depend on the mesh.", "Tunnelling between branches is in the conductivity, and is left out of the shares of the heat and of the medians.", "The grains' walls are taken to scatter every phonon. The values by axis within one grain have the bulk crystal's tunnelling.", "An element's sites are numbered in the order in which the structure lists them.", "The heat capacity and the diffusivity too are the vibrations' alone.", "Wavevectors q are in the reciprocal axes of the conventional cell.", "The remaining notes are on the crystal's structure and ground state.", "In our tests on oxides of divalent Mn or Ni, the gap in r²SCAN with a U was mostly too narrow, by up to 1.8 eV.", "r²SCAN+U can choose the wrong magnetic order, or give one to a crystal that really has none."], "caution": "The crystal's structure or ground state is in some doubt; see the notes after the results.", "values": {"conductivity_W_per_m_K": 5.6, "conductivity_by_axis_W_per_m_K": {"a": 5.9, "b": 5.9, "c": 5.0}, "isotopically_pure_conductivity_W_per_m_K": 5.6, "conductivity_in_100_nm_grains_W_per_m_K": 3.8, "conductivity_by_axis_within_one_100_nm_grain_W_per_m_K": {"a": 4.2, "b": 4.2, "c": 3.1}, "frequency_below_which_heat_is_carried_in_100_nm_grains_cm-1": {"50%": 76, "90%": 239}, "percent_of_heat_by_the_lowest_three_branches_in_100_nm_grains": 72, "lattice_thermal_diffusivity_mm2_per_s": 1.8, "isochoric_heat_capacity_MJ_per_m3_K": 3.17, "heat_carriers": {"median_free_path_nm": 42, "median_speed_km_per_s": 3.5, "median_lifetime_ps": 10, "percent_of_heat_capacity_that_carries_half_the_heat": 0.48}, "frequency_below_which_heat_is_carried_cm-1": {"50%": 66, "90%": 205}, "percent_of_heat_by_frequency_cm-1": {"0 to 50": 29, "50 to 100": 46, "100 to 150": 11, "150 to 200": 3, "200 to 250": 4, "250 to 300": 3, "over 300": 3}, "percent_of_heat_by_branch": {"1": 24, "2": 29, "3": 27, "4": 3, "5": 2, "6": 1, "7 to 60": 14}, "modes_that_carry_the_most_heat": [{"branch": 3, "at": "q = (1/7, 0, 0)", "equivalent_wavevectors": 6, "frequency_cm-1": 65, "speed_km_per_s": 6.9, "lifetime_ps": 15, "percent_of_heat": 8.3}, {"branch": 2, "at": "q = (0, 1/7, 1/7)", "equivalent_wavevectors": 6, "frequency_cm-1": 42, "speed_km_per_s": 3.8, "lifetime_ps": 41, "percent_of_heat": 5.3}, {"branch": 3, "at": "q = (0, 0, 1/7)", "equivalent_wavevectors": 2, "frequency_cm-1": 45, "speed_km_per_s": 7.1, "lifetime_ps": 38, "percent_of_heat": 5.0}, {"branch": 2, "at": "q = (1/7, 0, 0)", "equivalent_wavevectors": 6, "frequency_cm-1": 35, "speed_km_per_s": 3.7, "lifetime_ps": 25, "percent_of_heat": 4.0}, {"branch": 3, "at": "q = (1/7, 0, 1/7)", "equivalent_wavevectors": 6, "frequency_cm-1": 74, "speed_km_per_s": 6.3, "lifetime_ps": 9.8, "percent_of_heat": 3.6}, {"branch": 2, "at": "q = (1/7, 0, 1/7)", "equivalent_wavevectors": 6, "frequency_cm-1": 41, "speed_km_per_s": 3.7, "lifetime_ps": 28, "percent_of_heat": 3.5}, {"branch": 1, "at": "q = (0, 1/7, 1/7)", "equivalent_wavevectors": 6, "frequency_cm-1": 40, "speed_km_per_s": 3.5, "lifetime_ps": 29, "percent_of_heat": 3.3}, {"branch": 3, "at": "q = (0, 1/7, 1/7)", "equivalent_wavevectors": 6, "frequency_cm-1": 74, "speed_km_per_s": 6.4, "lifetime_ps": 8.2, "percent_of_heat": 3.1}], "heat_capacity_weighted_anharmonic_linewidth_percent_of_frequency": 2.6, "cubic_forces_at_classical_thermal_displacements_percent_of_harmonic": 19, "four_phonon_percent_of_heat_carrying_phonons_scattering": 7, "tunnelling_percent_of_conductivity": 8}, "structure": {"cell": {"a": 6.086, "c": 7.646}, "sites": [["Mn", "1a", 0, 0, 0], ["Mn", "2d", "1/3", "2/3", 0.0697], ["Nb", "6i", 0.1543, 0.8457, 0.6486], ["O", "2d", "1/3", "2/3", 0.8029], ["O", "3f", 0.5, 0, 0.5], ["O", "6i", 0.1566, 0.8434, 0.1841]], "relaxed_in": "r²SCAN+U (U = 1.7 eV on Mn)", "starting_structure": "a calculated one from the Materials Project"}, "ground_state": {"method": "r²SCAN+U", "program": "dft", "energy_above_hull_meV_per_atom": 0, "magnetic_order": "antiferromagnetic", "kind_of_order_is_decided_in_this_method": false}, "notes_on_the_results": {"notes": ["The conductivity would be 7% higher without four-phonon scattering, and unchanged in the relaxation-time approximation.", "Our own correction for the longest sound waves, which phono3py's mesh samples poorly, gives 16% of the conductivity.", "Tunnelling isn't calculated again for the mean values without four-phonon scattering, with one isotope of each element and in grains, but is held at 0.47 W/(m K).", "By the fitted force constants, the lowest optical mode at Γ is 128 cm⁻¹, moving the atoms mostly perpendicular to c, with 75% of its kinetic energy on Mn (63% on Mn1 and 12% on Mn2) and 17% on Nb; and the lowest mode of the waves that double the cell, at A, is 50 cm⁻¹, moving the atoms mostly perpendicular to c, with 75% of its kinetic energy on Nb and 19% on O.", "A separate calculation of its harmonic spectrum, by frozen waves, found no imaginary mode at its own wavevectors.", "The remaining notes are on the crystal's structure and ground state.", "The lowest calculated mixture of competing phases rests on the fitted energy of Mn, with which that metal's compounds are usually off by 0.1 eV for each of its atoms, and seldom by over 0.3. Alloys and other metal-rich compounds of Mn are left out in r²SCAN+U, and one of them might lower the mixture.", "The magnetic order is undecided, since the lowest states are too close to rank with confidence.", "The gap depends on the order: in r²SCAN+U and on the same k-points, another state, with a net moment of 5.0 μB per formula unit, has a gap that is 0.11 eV narrower."]}, "run_times": {"this_property": ["Drawing of randomly displaced supercells: 4 s on 4 vCPUs (AMD EPYC).", "r²SCAN+U single point, 40 runs (spin-polarised): from 44 s (120 atoms, 3 k-points) to 4.6 min (200 atoms, 8 k-points) on 16 vCPUs (AMD EPYC), summing to 85 min.", "PBEsol+U single point, 2 runs (40 atoms, 36 k-points, spin-polarised): 22 to 29 s each on 4 vCPUs (AMD EPYC).", "PBEsol+U single point (40 atoms, 72 k-points, spin-polarised): 15 s on 16 vCPUs (AMD EPYC).", "PBEsol+U search for the lowest filling of the orbitals (40 atoms, 9 k-points, spin-polarised, light settings): 31 s on 4 vCPUs (AMD EPYC).", "PBEsol+U relaxation (40 atoms, 50 k-points, spin-polarised, 6 steps): 23 s on 16 vCPUs (AMD EPYC).", "PBEsol+U single point with band energies, 3 runs (40 atoms, 72 k-points, spin-polarised): from 18 s (bands at 11 k-points) to 36 s (bands at 51 k-points) on 16 vCPUs (AMD EPYC), summing to 84 s.", "PBEsol+U DFPT permittivity and Born charges with their ground state (40 atoms, 72 k-points, 256-point k-mesh for the field's response in a reduced basis, spin-polarised): 18 min on 32 vCPUs (Intel Xeon).", "phono3py and FourPhonon, phonon Boltzmann transport with three-phonon scattering and randomly sampled four-phonon processes, after a fit of force constants to given forces (20 atoms, 343 three-phonon q-points): 3.9 min on 16 vCPUs (AMD EPYC).", "Together these used 34 vCPU-hours."]}}